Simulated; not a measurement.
{"formula": "Ni5AlP2", "space_group": "Immm", "property": "electric field gradients and quadrupole couplings", "method": {"name": "r²SCAN", "program": "our DFT code", "known_error": "In our tests on 74 crystals, 83 quadrupole couplings of various elements lay typically 10% from the measured ones, and within 25% four times in five, though small ones can be far off."}, "notes": ["The gradients are for atoms at rest. Vzz is the tensor's principal value of largest size. A coupling is the size of eQVzz/h, for the isotope's tabulated quadrupole moment Q (Stone, IAEA, INDC(NDS)-0833, 2021). A site's number counts its element's sites in the structure's order."], "caution": "Some of these results are doubtful; see the notes after them.", "structure": {"cell": {"a": 3.505, "b": 5.044, "c": 10.618}, "sites": [["Ni", "2a", 0, 0, 0], ["Ni", "8l", 0, 0.2522, 0.3722], ["Al", "2d", 0.5, 0, 0.5], ["P", "4i", 0, 0, 0.2051]], "relaxed_in": "r²SCAN", "starting_structure": "a calculated one from the Alexandria database"}, "values": {"sites": {"Ni1": {"Vzz_1e21_V_per_m2": 4.03, "asymmetry": 0.98, "isotope": "61Ni", "quadrupole_coupling_size_MHz": 15.8, "highest_NQR_line_MHz": 9.06}, "Ni2": {"Vzz_1e21_V_per_m2": -1.8, "asymmetry": 0.39, "isotope": "61Ni", "quadrupole_coupling_size_MHz": 7.06, "highest_NQR_line_MHz": 3.62}, "Al": {"Vzz_1e21_V_per_m2": 2.32, "asymmetry": 0.02, "Vzz_axis": "along c", "isotope": "27Al", "quadrupole_coupling_size_MHz": 8.21, "highest_NQR_line_MHz": 2.46}, "P": {"Vzz_1e21_V_per_m2": -4.72, "asymmetry": 0.13}}}, "ground_state": {"method": "r²SCAN", "program": "our DFT code", "energy_above_hull_meV_per_atom": 82, "magnetic_order": "none"}, "notes_on_the_results": {"notes": ["By Löwdin's projections, Al's p orbital along the axis of Vzz holds 0.69 electrons, and the two across it 0.86 each on average. These counts move charge from anions to cations, so they compare only between sites with like neighbours, and to about 0.03 electron. In our tests an imbalance of under 0.2 electron followed the gradient poorly.", "The gradient at Ni1 and Ni2 is less sure than the known error says. In our repeats of gradients over 0.3 × 10²¹ V/m² that passed our other checks, our DFT code's and VASP's sizes differed by over a quarter at 17 of 48 sites of Ni and 12 of 44 of Ir, against 4% of all others.", "At Ni1, Ni2 and P, a coarser mesh of k-points may change the gradient by up to a quarter, or by 0.04 × 10²¹ V/m² where it is small.", "Where the asymmetry is near 1, Vzz's sign and axis say little."]}, "run_times": {"this_property": ["Our DFT code, r²SCAN single point with electric field gradients, 2 runs (8 atoms): 17 s (1,944 k-points) and 20 s (4,096 k-points) on 16 vCPUs.", "Our DFT code, r²SCAN single point (8 atoms, 960 k-points): 38 s on 4 vCPUs (Intel Xeon).", "Together these used 12 vCPU-minutes."]}}